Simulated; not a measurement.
{"formula": "Pd3PtIn", "space_group": "P-1", "property": "relaxed structure and formation energy", "method": {"name": "r²SCAN", "program": "dft", "known_error": "On alloys and other crystals with few anions or none in our tests, it missed measured formation enthalpies by 0.05 eV per atom and volumes by 1.5% on average. Its competing phases and elements may have used any of our builds. Put on one zero, their energies agreed within 0.13 meV per atom in nine of ten, but about one magnetic run in fifty ended in another state."}, "notes": ["A learned potential took the relaxation's first steps, and DFT finished it. No distortion of lower symmetry was looked for, except any that an order of spins or orbitals brings, so the crystal may be unstable against one.", "The values with spin–orbit coupling rest on a further run, with no atom moved. All the others leave it out.", "The hull is built from a list of measured and predicted phases of these elements, in the same method. Most of those were relaxed by a learned potential and then loosely by DFT, which in a few left the potential's cell as it was.", "In our tests the cohesive energies of 22 transition metals missed by 0.4 eV per atom on average, and a compound carries its elements' errors in proportion.", "The states at the Fermi level are averaged over about 0.1 eV.", "A label such as Pd1 counts that element's sites, in the structure's order.", "The formation energy is relative to fcc Pd (ferromagnetic in r²SCAN, unlike the real metal; the moments lower that metal by about 10 meV per Pd atom), fcc Pt and tetragonal In.", "Our list of phases has no other structure of this formula, so none was compared."], "values": {"formation_energy_eV_per_atom": -0.394, "energy_above_hull_meV_per_atom": 15, "cohesive_energy_eV_per_atom": 4.47, "band_gap_eV": 0.0, "states_at_fermi_level_per_eV_per_atom": 0.48, "unenhanced_sommerfeld_coefficient_mJ_per_K2_per_mol_of_atoms": 1.14, "density_g_per_cm3": 13.21, "volume_Å3_per_atom": 15.82, "magnetic_order": "none", "formation_energy_with_spin_orbit_eV_per_atom": -0.386, "band_gap_with_spin_orbit_eV": 0.0, "states_at_fermi_level_with_spin_orbit_per_eV_per_atom": 0.5, "dimensions_of_bonding": 3, "is_polar": false, "nearest_neighbours_Å": {"Pt–Pt": 2.75, "Pd–Pd": 2.77, "Pd–In": 2.79}, "neighbours": {"Pd1": "8 Pd at 2.77 to 2.85 Å, 3 In (1 at 2.79, 1 at 2.82 and 1 at 2.83 Å) and 1 Pt at 2.84 Å [cuboctahedron]", "Pd2": "5 Pd at 2.78 to 2.85 Å, 4 Pt at 2.79 to 2.84 Å and 3 In (1 at 2.81, 1 at 2.82 and 1 at 2.85 Å) [cuboctahedron]", "Pd3": "7 Pd at 2.78 to 2.85 Å, 3 In (1 at 2.79, 1 at 2.81 and 1 at 2.83 Å) and 2 Pt at 2.80 and 2.81 Å [cuboctahedron]", "Pt": "2 Pt at 2.75 and 2.82 Å, 7 Pd at 2.79 to 2.84 Å and 3 In (1 at 2.82, 1 at 2.85 and 1 at 2.86 Å) [cuboctahedron]", "In": "9 Pd at 2.79 to 2.85 Å and 3 Pt (1 at 2.82, 1 at 2.85 and 1 at 2.86 Å) [cuboctahedron]"}, "lowest_mixture_of_other_formulas": [{"formula": "Pd2Pt3In", "space_group": "Fddd", "share_of_atoms": 0.4, "formation_energy_eV_per_atom": -0.342, "structure_is_by_analogy": true}, {"formula": "Pd4In", "space_group": "I4/m", "share_of_atoms": 0.333, "formation_energy_eV_per_atom": -0.414, "structure_is_from": "our own calculations"}, {"formula": "Pd3In", "space_group": "I4/mmm", "share_of_atoms": 0.267, "formation_energy_eV_per_atom": -0.503, "structure_is_from": "the Materials Project"}], "energy_above_that_mixture_meV_per_atom": 15}, "structure": {"cell": {"a": 4.848, "b": 4.881, "c": 7.452, "alpha": 71.35, "beta": 71.72, "gamma": 80.25}, "sites": [["Pd", "2i", 0.2476, 0.3491, 0.0493], ["Pd", "2i", 0.2499, 0.5547, 0.6504], ["Pd", "2i", 0.2517, 0.9495, 0.8485], ["Pt", "2i", 0.2535, 0.1447, 0.4507], ["In", "2i", 0.2497, 0.7473, 0.2473]], "relaxed_in": "r²SCAN", "before_relaxation": {"source": "a calculated one from the Alexandria database", "space_group": "P-1", "cell": {"a": 4.882, "b": 4.937, "c": 7.497, "alpha": 71.53, "beta": 72.3, "gamma": 80.58}, "sites": [["Pd", "2i", 0.2472, 0.3495, 0.0493], ["Pd", "2i", 0.2496, 0.555, 0.6494], ["Pd", "2i", 0.2522, 0.9491, 0.8478], ["Pt", "2i", 0.2537, 0.1442, 0.4508], ["In", "2i", 0.2498, 0.7471, 0.2469]]}}, "notes_on_the_results": {"notes": ["The relaxed crystal is itself among the listed phases, one from Alexandria.", "No lower state came from starting with parallel or opposed spins."]}, "run_times": {"relaxation_and_ground_state": ["The learned potential PET-MAD, first guess at the structure, which DFT may not use (10 atoms): 20 s on 4 vCPUs (AMD EPYC).", "r²SCAN single point (10 atoms, 72 k-points, spin-polarised): 29 s on 4 vCPUs (AMD EPYC).", "r²SCAN single point, 13 runs: from 7 s (10 atoms, 216 k-points, light settings) to 31 s (20 atoms, 120 k-points, spin-polarised, light settings) on 16 vCPUs (AMD EPYC), summing to 3.7 min.", "r²SCAN relaxation (10 atoms, 280 k-points, 5 steps): 17 s on 16 vCPUs (AMD EPYC).", "r²SCAN single point with band energies (10 atoms, 320 k-points, bands at 763 k-points): 28 s on 16 vCPUs (AMD EPYC).", "r²SCAN single point with density of states (10 atoms, 140 k-points, 1,120-point k-mesh for the density of states): 18 s on 16 vCPUs (AMD EPYC).", "r²SCAN+SOC single point with density of states (10 atoms, 140 k-points, 1,120-point k-mesh for the density of states): 80 s on 16 vCPUs (AMD EPYC).", "Together these used 1.7 vCPU-hours."]}}